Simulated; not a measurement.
{"material": "amorphous Zr₆₆Mg₂₄Hf₁₀ oxide", "family": "amorphous high-κ oxides", "design": {"base": "Zr", "second": "Hf", "second_percent": 10, "third": "Mg", "third_percent": 24, "fourth": null, "fourth_percent": 0, "nitrogen": 0}, "nominal_atomic_percent": {"Hf": 3.62, "Mg": 8.7, "O": 63.77, "Zr": 23.91}, "method": "One cell of this glass, which learned potentials quenched from the melt and DFT then relaxed. One cell's values scatter about the glass's. Springs kept the hot anions from pairing. So fast a quench leaves more disorder than a real glass has, and the composition may really crystallise or unmix. VASP then calculated the cells in r²SCAN+rVV10 at one k-point, without spin. A cell counts as relaxed if no force is over 0.15 eV/Å. A learned potential proposes how the ions follow a strain or a field, and directions in which it slides are pinned. That can leave one cell's modulus a fifth too high. The moduli are Voigt's averages, an upper bound. Neighbours are counted within 1.32 times the cation's usual distance to its three nearest anions, and their means are over the cations. The mean bond length averages each kind of bond's median. The formation energy is from the elements' crystals and molecules, whose runs had their own cutoff and k-meshes, with no correction. The electrons' responses are plain r²SCAN's. The spectrum is of independent electrons on a finer mesh, with the empty bands raised by HSE06's shift. Tauc's line is fitted where α is 30,000 to 200,000 per cm, and no gap is given where it ends well below the cells' lowest transitions. The index is at 633 nm, from ε∞ in a finite field, with that spectrum's dispersion.", "check_against_measurements": {"summary": "Against measurements on dense films and bulk glasses of oxides and oxynitrides, this method's mean error, and its root-mean-square error in a change, were: density 1% low and 5% (45 cases); Young's modulus 18% low and 21% (29 cases); index 1% high and 3% (34 cases); dielectric constant κ 3% low and 37% (76 cases); Tauc gap 13% low and 23% (31 cases, and 1 with no value). Over amorphous materials of all sorts, they were 1% high and 2% for 50 bond lengths, and 1% high and 13% for 53 coordination numbers. No formation energy or thermal conductivity was compared.", "properties": {"density": {"bar": "met", "least_change_taken_as_resolved": "12%"}, "Young's modulus": {"bar": "missed, with an error in a change of 21% (23% among films), against a bar of 11% and 64% for predicting no change", "least_change_taken_as_resolved": "26%"}, "refractive index": {"bar": "missed, with an error in a change of 4.1% among films, against a bar of 3.5% and 19% for predicting no change", "least_change_taken_as_resolved": "7%"}, "dielectric constant κ": {"bar": "missed, with an error in a change of 37% (45% among films), against a bar of 15% and 90% for predicting no change", "least_change_taken_as_resolved": "57%"}, "Tauc gap": {"bar": "missed, with an error in a change of 23%, against a bar of 9% and 39% for predicting no change", "least_change_taken_as_resolved": "26%"}, "mean bond length": {"bar": "missed, with an error in a change of 2.7% among films, against a bar of 2% and 22% for predicting no change", "least_change_taken_as_resolved": "4%"}, "mean coordination number": {"bar": "missed, with an error in a change of 13% (15% among films), against a bar of 10% and 69% for predicting no change", "least_change_taken_as_resolved": "17%"}}}, "known_limit": "In the comparison with measurements, five of nine films with much La or Zr had a calculated κ of 1.6 to 1.8 times the measured one, though two of LaLuO₃ had a third too little. So a rise in κ that comes from adding either may not be real.", "atoms_in_the_cell": {"Hf": 4, "Mg": 8, "O": 64, "Zr": 24}, "density_g_per_cm3": 5.654, "youngs_modulus_gpa": 117.16, "mean_coordination": 6.25, "mean_bond_length_angstrom": 2.124, "formation_energy_ev_per_atom": -3.53, "static_dielectric_constant": 24.882, "refractive_index": 2.111, "tauc_gap_ev": 5.217, "bulk_modulus_gpa": 111.635, "shear_modulus_gpa": 44.209, "electronic_dielectric_constant": 4.31, "hse06_gap_between_levels_at_gamma_ev": 5.089, "failures": [], "structure_from_the_learned_potential": {"cubic_cell_side_angstrom": 10.719, "positions_angstrom": {"Hf": [[1.111, 9.814, 7.247], [6.025, 8.463, 5.911], [1.195, 8.668, 3.285], [9.649, 10.304, 1.414]], "Mg": [[7.652, 6.177, 7.753], [8.718, 9.88, 8.425], [2.576, 3.623, 4.917], [2.883, 8.041, 5.89], [8.879, 4.328, 5.297], [3.786, 9.943, 1.831], [2.048, 0.909, 9.946], [4.174, 2.852, 2.484]], "O": [[0.374, 8.745, 1.496], [2.479, 2.271, 3.528], [2.785, 2.233, 6.378], [5.492, 8.901, 7.893], [8.384, 8.503, 1.63], [8.077, 1.039, 1.274], [2.03, 2.819, 8.935], [2.477, 7.142, 4.243], [3.89, 4.622, 9.353], [9.987, 6.246, 6.228], [6.753, 8.977, 3.996], [9.348, 9.747, 10.29], [6.789, 3.386, 1.27], [6.594, 6.604, 0.474], [0.237, 7.572, 10.057], [9.602, 4.204, 3.379], [0.475, 0.7, 0.675], [0.706, 0.783, 5.739], [0.884, 4.032, 5.94], [8.744, 10.103, 6.16], [7.643, 8.198, 9.152], [2.688, 2.404, 0.827], [2.788, 10.011, 0.107], [1.649, 4.866, 3.51], [9.25, 6.115, 8.889], [4.868, 1.87, 4.55], [7.735, 4.021, 9.518], [7.178, 3.894, 4.108], [9.901, 2.99, 8.55], [0.825, 8.482, 5.498], [7.68, 1.316, 4.011], [9.876, 9.635, 3.8], [4.207, 4.346, 4.021], [5.841, 2.309, 7.084], [1.84, 5.902, 1.122], [4.575, 7.169, 6.175], [9.987, 1.559, 2.969], [4.303, 4.484, 6.791], [0.289, 3.654, 0.918], [5.15, 1.038, 1.95], [4.133, 10.055, 3.838], [10.093, 8.613, 7.561], [5.467, 2.675, 9.772], [7.412, 4.447, 6.665], [0.732, 0.613, 8.394], [5.925, 6.099, 8.724], [2.884, 9.938, 6.264], [9.271, 2.427, 6.156], [5.882, 10.495, 5.939], [2.085, 6.368, 6.914], [3.831, 7.322, 9.81], [4.195, 4.6, 1.211], [7.623, 0.862, 8.425], [5.41, 8.893, 1.225], [7.664, 7.452, 6.21], [9.322, 5.772, 0.841], [1.714, 10.623, 3.187], [5.264, 6.634, 3.202], [5.911, 10.382, 9.982], [1.885, 8.421, 8.424], [10.522, 6.929, 3.65], [3.858, 0.861, 8.53], [0.913, 5.129, 9.323], [2.849, 8.099, 2.01]], "Zr": [[0.023, 5.422, 2.222], [5.636, 0.248, 7.962], [9.443, 8.291, 5.482], [5.724, 8.237, 9.915], [8.991, 7.677, 10.566], [9.512, 0.724, 4.88], [9.78, 4.447, 9.959], [1.082, 1.91, 2.079], [2.889, 0.669, 4.826], [3.451, 6.013, 2.749], [5.865, 4.665, 10.514], [3.937, 2.848, 8.115], [0.986, 5.948, 5.183], [2.34, 4.224, 10.673], [6.318, 1.313, 0.344], [0.701, 2.393, 7.219], [7.908, 2.783, 7.836], [5.642, 3.655, 5.371], [0.41, 6.836, 8.176], [6.558, 7.769, 2.277], [4.068, 6.21, 7.945], [8.172, 2.831, 2.69], [2.073, 8.208, 0.043], [5.942, 0.236, 3.92]]}}, "structure_relaxed_by_dft": {"cubic_cell_side_angstrom": 10.658, "positions_angstrom": {"Hf": [[0.939, 9.771, 7.108], [5.742, 8.322, 5.485], [1.195, 8.656, 3.307], [9.614, 10.245, 1.418]], "Mg": [[7.55, 6.269, 7.668], [8.644, 9.807, 8.36], [2.596, 3.652, 4.925], [2.694, 7.95, 6.077], [8.825, 4.374, 5.337], [3.807, 9.861, 1.865], [2.047, 0.841, 9.854], [4.23, 2.878, 2.478]], "O": [[0.418, 8.696, 1.488], [2.522, 2.3, 3.546], [2.824, 2.224, 6.336], [5.333, 8.748, 7.783], [8.379, 8.431, 1.603], [8.003, 0.99, 1.349], [2.02, 2.776, 8.9], [2.408, 7.158, 4.301], [3.881, 4.55, 9.344], [9.768, 6.176, 6.103], [7.028, 8.995, 3.89], [9.273, 9.687, 10.225], [6.644, 3.323, 1.353], [6.566, 6.509, 0.52], [0.263, 7.561, 9.947], [9.592, 4.263, 3.408], [0.518, 0.674, 0.681], [0.743, 0.825, 5.688], [0.832, 3.974, 5.863], [8.851, 10.111, 6.134], [7.564, 8.124, 9.053], [2.747, 2.445, 0.854], [2.817, 9.911, 0.107], [1.708, 4.896, 3.486], [9.15, 6.035, 8.825], [4.922, 1.859, 4.452], [7.699, 3.893, 9.581], [7.169, 3.999, 4.096], [9.84, 2.938, 8.53], [0.676, 8.413, 5.446], [7.672, 1.439, 4.049], [9.862, 9.678, 3.689], [4.253, 4.403, 4.036], [5.809, 2.224, 7.016], [1.838, 5.939, 1.127], [4.391, 7.047, 6.171], [9.978, 1.65, 2.941], [4.3, 4.417, 6.786], [0.313, 3.645, 0.935], [5.103, 0.948, 1.914], [4.302, 9.86, 3.89], [9.938, 8.485, 7.526], [5.442, 2.622, 9.716], [7.324, 4.419, 6.697], [0.685, 0.586, 8.348], [5.873, 6.042, 8.715], [2.782, 9.875, 6.158], [9.208, 2.439, 6.158], [5.917, 10.334, 5.824], [1.973, 6.178, 6.852], [3.765, 7.237, 9.788], [4.197, 4.696, 1.278], [7.543, 0.803, 8.384], [5.433, 8.809, 1.235], [7.425, 7.463, 6.058], [9.268, 5.752, 0.83], [1.883, 10.572, 3.136], [5.232, 6.99, 3.581], [5.844, 10.271, 9.891], [1.885, 8.315, 8.125], [10.415, 6.948, 3.573], [3.824, 0.787, 8.457], [0.908, 5.099, 9.285], [2.878, 8.051, 2.058]], "Zr": [[0.042, 5.445, 2.188], [5.579, 0.123, 7.829], [9.214, 8.271, 5.331], [5.644, 8.176, 9.808], [8.947, 7.633, 10.454], [9.52, 0.822, 4.832], [9.711, 4.384, 9.921], [1.162, 1.892, 2.079], [3.015, 0.678, 4.803], [3.473, 6.062, 2.859], [5.81, 4.629, 10.476], [3.94, 2.778, 8.097], [0.878, 5.901, 5.128], [2.324, 4.241, 10.64], [6.288, 1.249, 0.314], [0.716, 2.392, 7.202], [7.842, 2.733, 7.83], [5.661, 3.633, 5.387], [0.356, 6.761, 8.091], [6.596, 7.679, 2.25], [4.012, 6.15, 7.915], [8.146, 2.914, 2.69], [2.072, 8.118, 0.095], [6.048, 0.243, 3.789]]}}, "run_times": ["melt and quench on the learned potential PET-MAD-S 1.6 (with VASP's single points, to correct its pressure), 6 runs (99 to 102 atoms): 5,035 to 9,952 s each on 4 vCPUs (AMD EPYC).", "r²SCAN+rVV10 relaxation in VASP, 6 runs (99 to 102 atoms): 313 to 1,169 s each on 16 vCPUs (AMD EPYC).", "r²SCAN response to a field in VASP, 4 runs (99 to 102 atoms): 1,232 to 2,165 s each on 16 vCPUs (AMD EPYC).", "r²SCAN+rVV10 force constants in VASP, 4 runs (99 to 102 atoms): 496 to 1,170 s each on 16 vCPUs (AMD EPYC, Intel Xeon).", "r²SCAN+rVV10 elastic constants in VASP, 6 runs (99 to 102 atoms): 787 to 1,152 s each on 16 vCPUs (AMD EPYC).", "HSE06 levels in VASP, 4 runs (99 to 102 atoms): 205 to 308 s each on 16 vCPUs (AMD EPYC).", "r²SCAN optical spectrum in VASP, 4 runs (99 to 102 atoms): 595 to 1,046 s each on 16 vCPUs (AMD EPYC)."]}